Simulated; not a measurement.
{"property": "hyperfine couplings of a paramagnetic defect, as ESR and ENDOR would see them", "host": "rock-salt MgO", "formula": "MgO", "defect": "N on a site of O", "symbol": "N_O", "charge": 2, "spin_S": "1/2", "method": "Every coupling is calculated by DFT, and not measured, in the plane-wave PAW program VASP 6.6.1 (a patched build), with the tensors as in Szász, Hornos, Marsman and Gali (Phys. Rev. B 88, 075202). Each is under its method's name: the screened hybrid HSE06; DD-PBE0, an unscreened hybrid with a share of 1/ε∞ = 0.333 of exact exchange (with ε∞ from r²SCAN in our DFT code); the meta-GGA r²SCAN; or the GGA PBEsol. With less exact exchange a trapped carrier tends to spread further. The cell has 160 sites, on r²SCAN's lattice from our DFT code, with the Γ point alone, a cutoff of 405 eV and the PAW files Mg_pv, N and O. The starting structure and the spin came from an earlier search over sites, shapes and spins, in r²SCAN and HSE06 in our DFT code. HSE06 relaxed it at that spin, aiming at forces under 0.05 eV/Å. Each method was then made self-consistent at that one structure and spin, from HSE06's orbitals. The contact term includes VASP's perturbative term for the core's polarisation at N and O, which VASP finds with a GGA's potential in every method. It leaves out the frozen core's polarisation at Mg. The calculation is scalar-relativistic, with no spin–orbit coupling, and so has no g shift and no orbital term. It has no vibrations either. Nuclear spins, moments and abundances are from EasySpin's table, after Stone (IAEA INDC(NDS)-0658 and 0650).", "lab_check": "For nuclei other than transition-metal guests' own, the method passed its check against 73 measured couplings of 45 centres: HSE06's median error in a coupling's size was 7%, with 65 within 30%. DD-PBE0's was 7%, r²SCAN's 10% and PBEsol's 19%. HSE06's median error in 16 measured quadrupole couplings' sizes was 8%, and 58 of 71 centres had the point group of their source's model. Signs weren't checked, and many of the measured values were read from abstracts or from others' tables. Another 8 measured centres have no finished calculation.", "known_error": "In tests in HSE06 on a few centres, the largest coupling of the atom with the most spin changed by up to 7% in a cell twice as large (5 centres, in SiC, AlN, Si₃N₄ and HfO₂), by up to 3% with a higher cutoff and finer grids (9 centres), and by under 1% when relaxed further (10). In the first two of those tests, weaker couplings changed by up to 11% and 6%. All of those were at the Γ point. For five more centres in smaller cells of InGaZnO₄, In₂O₃ and ZnO, three of them at a mean-value point, the higher cutoff and finer grids changed none by over 4%. In narrower gaps the spin reaches further, and the errors are larger: for Se⁺ in Si, in PBEsol, 512 sites on a mesh changed the nearest Si's coupling by about 20%, and a weaker one by over a factor of two. Each PAW file was tested on a few small radicals or free ions, against all-electron X2C in PySCF in the same functional, with the coupling's operator by our own code. Each isotope below has VASP's error in a for the worst test with s-like spin, and for the worst with pure p or d spin, whose a comes from polarisation alone, where there was such a test. Those errors are percentages of the all-electron HSE06 value, and a positive one lies on the side away from zero. With p or d spin, much of r²SCAN's and PBEsol's difference from HSE06 in a is this error in the core's treatment, so b and the atoms' spins compare the functionals more fairly. The field gradients weren't tested in that way. Quadrupole couplings of B, Zn, Ga, Ge and In may be somewhat off. Searching 61 defects again, with three times the random moves, found a lower state at 7 of their 183 stable charges (4%).", "definitions": "Couplings are for H = S·A·I, with the state's whole spin S, and include the sign of the isotope's magnetic moment. The isotropic part a is the contact term. The axial part b is half of the dipolar principal value of largest size, so an axial tensor has a + 2b along its axis and a − b across it. At g = 2, 28.0 MHz splits a line by 1 mT. Vzz is the electric field gradient's principal value of largest size, and η is |Vxx − Vyy|/|Vzz|. In the methods other than HSE06, b and Vzz are from the principal values whose axes lie nearest to HSE06's. An atom's spin is the net spin, in electrons, of all the space that is nearer to it than to any other atom, so a vacancy's is shared among its neighbours. The parts by angular momentum are those within its PAW sphere, which misses much of a diffuse orbital and can take in some of a neighbour's. Places are in Å from the defect's middle. They and the axes are in the Cartesian frame of the primitive cell below. A small v is a vacancy.", "notes": ["In the search this charge was never the lowest, at any Fermi level in the gap, so it would be seen only out of equilibrium, as after light or irradiation."], "structure_in_HSE06": {"in_words": "One N lies 0.76 Å from a 6-fold site of O, with 1 O at 1.46 Å and 4 Mg at 1.98 to 2.33 Å. Of the host's other atoms, these have drawn apart: Mg–O from 2.10 to 2.85 Å and O–Mg from 2.10 to 2.85 Å.", "atoms_as_element_x_y_z_spin": ["N 0.00 0.00 0.00 0.72", "O 0.00 1.03 -1.03 0.12", "Mg 0.00 -0.79 -1.82 0.00", "Mg 0.00 1.82 0.79 0.00", "Mg -2.21 -0.51 0.51 0.02", "Mg 2.21 -0.52 0.51 0.02", "O 2.13 1.59 0.57 0.02", "O -2.13 -0.57 -1.59 0.02", "O 2.13 -0.57 -1.59 0.02", "O -2.13 1.59 0.57 0.02", "Mg 0.00 -0.50 2.78 0.00", "Mg 0.00 -2.78 0.50 0.00"]}, "spin_on_all_atoms_by_element": {"HSE06": {"Mg": 0.04, "N": 0.72, "O": 0.23}, "DD-PBE0": {"Mg": 0.04, "N": 0.75, "O": 0.21}, "r²SCAN": {"Mg": 0.04, "N": 0.7, "O": 0.26}, "PBEsol": {"Mg": 0.05, "N": 0.64, "O": 0.31}}, "isotopes": {"¹⁴N": {"I": "1", "γ/2π_MHz/T": 3.078, "Q_barn": 0.02044, "natural_abundance_percent": 99.632, "tests_on_radicals": {"with s-like spin": {"all_electron_a_in_HSE06_MHz": 127, "VASP's_error_percent": {"HSE06": 2, "r²SCAN": 13, "PBEsol": 5}}, "with pure p spin": {"all_electron_a_in_HSE06_MHz": 26.2, "VASP's_error_percent": {"HSE06": 6, "r²SCAN": 67, "PBEsol": 22}}, "VASP's_error_in_b_in_HSE06_percent": 3}}, "¹⁷O": {"I": "5/2", "γ/2π_MHz/T": -5.774, "Q_barn": -0.0256, "natural_abundance_percent": 0.038, "tests_on_radicals": {"with s-like spin": {"all_electron_a_in_HSE06_MHz": -275, "VASP's_error_percent": {"HSE06": 3, "r²SCAN": 15, "PBEsol": 6}}, "with pure p spin": {"all_electron_a_in_HSE06_MHz": -58.8, "VASP's_error_percent": {"HSE06": 5, "r²SCAN": 69, "PBEsol": 19}}, "VASP's_error_in_b_in_HSE06_percent": 2}}, "²⁵Mg": {"I": "5/2", "γ/2π_MHz/T": -2.608, "Q_barn": 0.199, "natural_abundance_percent": 10.0, "tests_on_radicals": {"with s-like spin": {"all_electron_a_in_HSE06_MHz": -177, "VASP's_error_percent": {"HSE06": 0, "r²SCAN": -6, "PBEsol": 0}}, "VASP's_error_in_b_in_HSE06_percent": 1}}}, "about_the_shells": "No symmetry was imposed on the runs. The approximate point group has those of the crystal's operations that keep the nearby atoms within 0.07 Å (0.2 Å in a flexible network, if its bonds match), and the main spins and their couplings within 15%, in HSE06 or on a mesh if one was run. Spins and tensors are averaged over it, since the supercell and its k-point often have less symmetry than the defect. Where they split like nuclei by more than that, the group found is too low. A shell is the nuclei of one element that lie about as far from the defect's middle and whose principal values match within about 5% of the largest, by symmetry or by chance. Its values are their mean, and its place, neighbours and axis are those of one of them. Only the defect's own atoms, those with the most spin and the most strongly coupled are given, and none that lies nearly as close to the defect's image in the next cell. The values are for one frozen structure, whose spin can be gathered on fewer atoms than ESR finds. A real centre that hops or tunnels between like distortions shows their average, and one on another of the host's sites may differ.", "approximate_point_group": "C2v", "shells": [{"nucleus": "¹⁴N", "count": 1, "role": "the defect's own and the one with the most spin in HSE06", "place_Å": "0.00 0.00 0.00", "neighbours": "1 O at 1.46 Å and 4 Mg at 1.98 to 2.33 Å", "spin_on_each_atom": {"HSE06": 0.725, "DD-PBE0": 0.746, "r²SCAN": 0.703, "PBEsol": 0.638}, "spin_in_its_sphere_in_HSE06": {"s": 0.018, "p": 0.494}, "isotropic_a_MHz": {"HSE06": 22.7, "DD-PBE0": 25.6, "r²SCAN": 46.2, "PBEsol": 15.3}, "core's_part_of_a_in_HSE06_MHz": -37.3, "axial_b_MHz": {"HSE06": 37.9, "DD-PBE0": 38.9, "r²SCAN": 37.9, "PBEsol": 33.0}, "principal_values_in_HSE06_MHz": [98.5, -15.7, -14.8], "axis_of_b_in_HSE06": "1.00 0.00 0.00", "quadrupole_coupling_eQVzz/h_MHz": {"HSE06": -8.84, "DD-PBE0": -8.98, "r²SCAN": -8.81, "PBEsol": -8.13}, "η_in_HSE06": 0.48}, {"nucleus": "¹⁷O", "count": 1, "place_Å": "0.00 1.03 -1.03", "from_the_nearest_atom_with_the_most_spin_Å": 1.46, "neighbours": "1 N at 1.46 Å and 4 Mg at 1.98 to 2.29 Å", "spin_on_each_atom": {"HSE06": 0.124, "DD-PBE0": 0.117, "r²SCAN": 0.124, "PBEsol": 0.135}, "spin_in_its_sphere_in_HSE06": {"s": 0.002, "p": 0.096}, "isotropic_a_MHz": {"HSE06": -13.4, "DD-PBE0": -15.7, "r²SCAN": -21.8, "PBEsol": -5.32}, "core's_part_of_a_in_HSE06_MHz": 17.4, "axial_b_MHz": {"HSE06": -24.2, "DD-PBE0": -23.6, "r²SCAN": -22.8, "PBEsol": -24.0}, "principal_values_in_HSE06_MHz": [-61.8, 12.6, 8.93], "axis_of_b_in_HSE06": "1.00 0.00 0.00", "quadrupole_coupling_eQVzz/h_MHz": {"HSE06": -13.6, "DD-PBE0": -13.8, "r²SCAN": -13.6, "PBEsol": -12.6}, "η_in_HSE06": 0.3}, {"nucleus": "¹⁷O", "count": 4, "place_Å": "-2.13 -0.57 -1.59", "from_the_nearest_atom_with_the_most_spin_Å": 2.72, "neighbours": "6 Mg at 2.10 to 2.16 Å", "spin_on_each_atom": {"HSE06": 0.023, "DD-PBE0": 0.02, "r²SCAN": 0.028, "PBEsol": 0.035}, "spin_in_its_sphere_in_HSE06": {"s": 0.001, "p": 0.02}, "isotropic_a_MHz": {"HSE06": -2.95, "DD-PBE0": -3.25, "r²SCAN": -4.54, "PBEsol": -1.61}, "core's_part_of_a_in_HSE06_MHz": 3.3, "axial_b_MHz": {"HSE06": -4.25, "DD-PBE0": -3.93, "r²SCAN": -5.06, "PBEsol": -5.74}, "principal_values_in_HSE06_MHz": [-11.5, 1.36, 1.25], "axis_of_b_in_HSE06": "0.57 -0.13 0.81", "quadrupole_coupling_eQVzz/h_MHz": {"HSE06": 0.82, "DD-PBE0": 0.81, "r²SCAN": 0.84, "PBEsol": 0.86}, "η_in_HSE06": 0.92}, {"nucleus": "²⁵Mg", "count": 2, "place_Å": "2.21 -0.52 0.51", "from_the_nearest_atom_with_the_most_spin_Å": 2.33, "neighbours": "5 O at 2.01 to 2.11 Å and 1 N at 2.33 Å", "spin_on_each_atom": {"HSE06": 0.022, "DD-PBE0": 0.022, "r²SCAN": 0.02, "PBEsol": 0.021}, "spin_in_its_sphere_in_HSE06": {"p": 0.003, "d": 0.003}, "isotropic_a_MHz": {"HSE06": -0.7, "DD-PBE0": -0.81, "r²SCAN": -0.26, "PBEsol": -0.89}, "axial_b_MHz": {"HSE06": -1.0, "DD-PBE0": -1.02, "r²SCAN": -0.97, "PBEsol": -0.86}, "principal_values_in_HSE06_MHz": [-2.7, 0.33, 0.28], "axis_of_b_in_HSE06": "0.98 -0.15 0.15", "quadrupole_coupling_eQVzz/h_MHz": {"HSE06": 5.39, "DD-PBE0": 5.56, "r²SCAN": 5.1, "PBEsol": 4.36}, "η_in_HSE06": 0.22}, {"nucleus": "²⁵Mg", "count": 2, "place_Å": "0.00 -0.79 -1.82", "from_the_nearest_atom_with_the_most_spin_Å": 1.98, "neighbours": "5 O at 1.93 to 2.16 Å and 1 N at 1.98 Å", "spin_on_each_atom": {"HSE06": -0.003, "DD-PBE0": -0.003, "r²SCAN": -0.004, "PBEsol": -0.003}, "spin_in_its_sphere_in_HSE06": {"s": -0.001, "p": -0.002, "d": -0.001}, "isotropic_a_MHz": {"HSE06": 2.12, "DD-PBE0": 2.18, "r²SCAN": 2.18, "PBEsol": 2.02}, "axial_b_MHz": {"HSE06": -0.3, "DD-PBE0": -0.3, "r²SCAN": -0.27, "PBEsol": -0.27}, "principal_values_in_HSE06_MHz": [2.44, 2.38, 1.52], "axis_of_b_in_HSE06": "0.00 0.57 0.82", "quadrupole_coupling_eQVzz/h_MHz": {"HSE06": 10.9, "DD-PBE0": 10.8, "r²SCAN": 11.3, "PBEsol": 10.6}, "η_in_HSE06": 0.63}, {"nucleus": "²⁵Mg", "count": 2, "place_Å": "-2.18 1.52 -1.52", "from_the_nearest_atom_with_the_most_spin_Å": 3.06, "neighbours": "6 O at 2.04 to 2.29 Å", "spin_on_each_atom": {"HSE06": 0.005, "DD-PBE0": 0.005, "r²SCAN": 0.005, "PBEsol": 0.007}, "spin_in_its_sphere_in_HSE06": {"s": 0.001, "p": 0.001}, "isotropic_a_MHz": {"HSE06": -1.56, "DD-PBE0": -1.46, "r²SCAN": -1.67, "PBEsol": -1.96}, "axial_b_MHz": {"HSE06": -0.32, "DD-PBE0": -0.31, "r²SCAN": -0.34, "PBEsol": -0.34}, "principal_values_in_HSE06_MHz": [-2.2, -1.27, -1.21], "axis_of_b_in_HSE06": "0.89 -0.32 0.32", "quadrupole_coupling_eQVzz/h_MHz": {"HSE06": 6.1, "DD-PBE0": 6.08, "r²SCAN": 5.98, "PBEsol": 5.67}, "η_in_HSE06": 0.17}], "agreement_between_methods": {"about": "Each is against HSE06. The overlap is 1 − Σ|s − s′|/Σ(|s| + |s′|) over all atoms, and is 1 where their spins are the same. The counts and the mean are over the shells above that have a principal value of 5 MHz or more in HSE06, and the mean is of the changes' sizes, in the principal value whose axis lies nearest to that of HSE06's largest.", "DD-PBE0": {"overlap_of_the_atoms'_spins": 0.98, "shells_with_the_same_sign_of_a": "3 of 3", "same_strongest_shell": true, "mean_change_in_the_largest_principal_value_percent": 3}, "r²SCAN": {"overlap_of_the_atoms'_spins": 0.97, "shells_with_the_same_sign_of_a": "3 of 3", "same_strongest_shell": true, "mean_change_in_the_largest_principal_value_percent": 20}, "PBEsol": {"overlap_of_the_atoms'_spins": 0.91, "shells_with_the_same_sign_of_a": "3 of 3", "same_strongest_shell": true, "mean_change_in_the_largest_principal_value_percent": 15}}, "host_crystal": {"space_group": "Fm-3m", "primitive_cell_Å": ["2.1019 -2.1019 0.0000", "-2.1019 0.0000 -2.1019", "2.1019 2.1019 0.0000"], "supercell_matrix": [[1, 4, 5], [-1, -2, 3], [3, -2, -1]], "nearest_image_Å": 12.6}, "run_times": ["a rough start in PBEsol or PBEsol+U, an HSE06 relaxation, and the couplings in HSE06 and then in the three other methods, in VASP (160 atoms): 6,270 s on 16 vCPUs (AMD EPYC)."]}